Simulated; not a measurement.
{"formula": "YPt3Ga3", "space_group": "R-3", "property": "relaxed structure and formation energy", "method": {"name": "r²SCAN", "program": "our DFT code", "known_error": "On alloys and other crystals with few anions or none in our tests, it missed measured formation enthalpies by 0.05 eV per atom and volumes by 1.5% on average. Its competing phases and elements may have used any of our builds. Put on one zero, their energies agreed within 0.13 meV per atom in nine of ten, but about one magnetic run in fifty ended in another state."}, "notes": ["A learned potential took the relaxation's first steps, and DFT finished it. No distortion of lower symmetry was looked for, except any that an order of spins or orbitals brings, so the crystal may be unstable against one.", "The values with spin–orbit coupling rest on a further run, with no atom moved. All the others leave it out. In our tests on six compounds, our DFT code and VASP differed by 0.01 eV per atom on average in the coupling's effect on the formation energy.", "The hull is built from a list of measured and predicted phases of these elements, in the same method. Most of those were relaxed by a learned potential and then loosely by DFT, which in a few left the potential's cell as it was.", "In our tests the cohesive energies of 22 transition metals missed by 0.4 eV per atom on average, and a compound carries its elements' errors in proportion.", "The states at the Fermi level are averaged over about 0.1 eV.", "The formation energy is relative to hcp Y (ferromagnetic in r²SCAN, unlike the real metal; the moments lower that metal by about 40 meV per Y atom), fcc Pt and α-Ga.", "Our list of phases has no other structure of this formula, so none was compared."], "structure": {"cell": {"a": 6.809, "c": 18.468}, "sites": [["Y", "6c", 0, 0, 0.161], ["Pt", "18f", 0.0086, 0.246, 0.5741], ["Ga", "18f", 0.0226, 0.4147, 0.3773]], "relaxed_in": "r²SCAN", "before_relaxation": {"source": "a calculated one from the Alexandria database", "space_group": "R-3", "cell": {"a": 6.874, "c": 18.482}, "sites": [["Y", "6c", 0, 0, 0.1605], ["Pt", "18f", 0.0091, 0.2463, 0.5719], ["Ga", "18f", 0.0258, 0.4167, 0.3773]]}}, "values": {"formation_energy_eV_per_atom": -0.874, "energy_above_hull_meV_per_atom": 80, "cohesive_energy_eV_per_atom": 5.11, "band_gap_eV": 0.0, "states_at_fermi_level_per_eV_per_atom": 0.24, "unenhanced_sommerfeld_coefficient_mJ_per_K2_per_mol_of_atoms": 0.57, "density_g_per_cm3": 11.87, "volume_Å3_per_atom": 17.66, "magnetic_order": "none", "formation_energy_with_spin_orbit_eV_per_atom": -0.851, "band_gap_with_spin_orbit_eV": 0.0, "states_at_fermi_level_with_spin_orbit_per_eV_per_atom": 0.24, "dimensions_of_bonding": 3, "is_polar": false, "nearest_neighbours_Å": {"Pt–Ga": 2.53, "Y–Pt": 2.89}, "neighbours": {"Y": "6 Pt (3 at 2.89 and 3 at 3.05 Å) and 6 Ga (3 at 3.07 and 3 at 3.08 Å)", "Pt": "4 Ga at 2.53 to 2.59 Å, 4 Pt (2 at 2.85 and 2 at 3.19 Å) and 2 Y at 2.89 and 3.05 Å", "Ga": "4 Pt at 2.53 to 2.59 Å, 2 Ga at 2.74 Å and 2 Y at 3.07 and 3.08 Å"}, "shortest_distances_of_other_pairs_Å": {"Y–Y": 3.94}, "lowest_mixture_of_other_formulas": [{"formula": "Y4Pt7Ga6", "space_group": "Im-3m", "share_of_atoms": 0.607, "formation_energy_eV_per_atom": -1.127, "structure_is_from": "our own calculations"}, {"formula": "PtGa", "space_group": "P6_3/mmc", "share_of_atoms": 0.286, "formation_energy_eV_per_atom": -0.708, "structure_is_from": "Alexandria"}, {"formula": "PtGa2", "space_group": "Fm-3m", "share_of_atoms": 0.107, "formation_energy_eV_per_atom": -0.63, "structure_is_from": "the Materials Project"}], "energy_above_that_mixture_meV_per_atom": 80}, "notes_on_the_results": {"notes": ["No lower state came from starting with parallel spins.", "Its electrons could fill whole bands, but these overlap the next by at least 1.47 eV."]}, "run_times": {"relaxation_and_ground_state": ["The learned potential PET-MAD, first guess at the structure, which DFT may not use (14 atoms): 10 s on 4 vCPUs (AMD EPYC).", "Our DFT code, r²SCAN single point, 2 runs (14 atoms): 19 s (5×5×5 k-mesh, light settings) and 28 s (50 k-points, spin-polarised) on 4 vCPUs (Intel Xeon).", "Our DFT code, r²SCAN single point, 3 runs (14 atoms): from 9 s (5×5×5 k-mesh, spin-polarised, light settings) to 17 s (432 k-points) on 16 vCPUs (Intel Xeon), summing to 39 s.", "Our DFT code, r²SCAN relaxation (14 atoms, 196 k-points, 6 steps): 18 s on 16 vCPUs (Intel Xeon).", "Our DFT code, r²SCAN single point with band energies (14 atoms, 6×6×6 k-mesh, bands at 172 k-points): 18 s on 16 vCPUs (Intel Xeon).", "Our DFT code, r²SCAN single point with density of states (14 atoms, 98 k-points, 784-point k-mesh for the density of states): 13 s on 16 vCPUs (Intel Xeon).", "Our DFT code, r²SCAN+SOC single point with density of states (14 atoms, 98 k-points, 784-point k-mesh for the density of states): 54 s on 16 vCPUs (Intel Xeon).", "Together these used 42 vCPU-minutes."]}}